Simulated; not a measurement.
{"formula": "VMoO5", "space_group": "P4/nmm", "property": "relaxed structure and ground state", "method": {"name": "PBE+U (U = 2.4 eV on V and 4.38 eV on Mo)", "program": "dft", "in_general": "The crystal is relaxed with density functional theory in a plane-wave PAW code, using PBE+U, with spin. That is PBE, a GGA functional, with Dudarev's U of 2.4 eV on V, 2.8 eV on Cr, 3.9 eV on Mn, 3.5 eV on Fe, 3.32 eV on Co, 6.2 eV on Ni, 4.38 eV on Mo and 6.2 eV on W. DFT starts from a learned potential's guess (PET-MAD or PET-OMat) where that lies near the starting structure, and from the starting structure too where the guess goes far. A few collinear magnetic orders are tried wherever a moment survives, and the relaxation keeps the starting symmetry unless such an order, or an order of the orbitals, lowers it. All this is at 0 K, for perfectly ordered crystals, without zero-point energy, spin–orbit coupling or long-range dispersion forces. Each U acts on the metal's d orbitals, made orthogonal to its neighbours' orbitals. The values are those that Wang et al. use (2021, Sci. Rep. 11, 15496), but we refitted V's, Cr's and Fe's to measured enthalpies, since theirs act on other orbitals and are too strong on these. With a U the d electrons can settle in several states. So where a magnetic ion's electrons have a choice of orbitals, or a magnet has little or no gap, the DFT code searches for the lowest state within the cell. Where its orbitals have less symmetry than the crystal, the atoms are free to follow.", "caveats": ["The reference energies of O₂, F₂, Cl₂ and each metal with a U, and most values of U, were fitted to measured formation enthalpies, which may have included this crystal's."]}, "caution": "Some of these results are doubtful; see the notes after them.", "structure": {"origin_choice": 2, "cell": {"a": 6.707, "c": 4.778}, "sites": [["V", "2c", 0.25, 0.25, 0.3244], ["Mo", "2a", 0.75, 0.25, 0], ["O", "2c", 0.25, 0.25, 0.6589], ["O", "8i", 0.25, 0.5346, 0.2154]], "relaxed_in": "PBE+U (U = 2.4 eV on V and 4.38 eV on Mo)", "starting_structure": "a measured one from the Crystallography Open Database", "before_relaxation": {"space_group": "P4/n", "origin_choice": 2, "cell": {"a": 6.608, "c": 4.265}, "sites": [["V", "2c", 0.25, 0.25, 0.3395], ["Mo", "2a", 0.25, 0.75, 0], ["O", "2c", 0.25, 0.25, 0.7327], ["O", "8g", 0.0377, 0.7034, 0.7597]]}}, "values": {"volume_Å3_per_atom": 15.35, "density_g_per_cm3": 3.51, "formation_energy_eV_per_atom": -2.19, "band_gap_eV": 2.03, "least_direct_gap_eV": 2.03, "magnetic_order": "antiferromagnetic", "net_spin_moment_μB_per_formula_unit": 0.0, "largest_atomic_spin_moment_μB": 0.65}, "measured": ["The calculation began from the structure of COD 1535988 (Acta Chemica Scandinavica 20, 722, 1966)."], "notes_on_the_results": {"notes": ["Relaxed VMoO₅: space group P4/nmm, 14 atoms in the primitive cell, 15.35 Å³ per atom, 3.51 g/cm³", "The crystal began in space group P4/n with 14 atoms in the primitive cell, and ended within 0.03 Å of this higher symmetry.", "Neighbours: V has 5 O (1 at 1.60 and 4 at 1.98 Å) [VO₅ square pyramid]. Mo has 4 O at 1.77 Å [MoO₄ tetrahedron]. O1 has 1 V at 1.60 Å. O2 has 1 Mo at 1.77 Å and 1 V at 1.98 Å (Mo–O–V 160°). The shortest V–Mo distance is 3.69 Å.", "The strongest bonds, judged by their lengths, form layers, and the shortest contact between those is V–O at 3.18 Å.", "DFT ends in this structure both from the starting structure and from a learned potential's guess.", "Formation energy: −2.190 eV per atom, from V's fitted energy, Mo's fitted energy and O₂'s fitted energy.", "Magnetism: antiferromagnetic, with no net moment. Spins are parallel out to 4.78 Å, and opposed in all of the V–V pairs at 5.03 Å and in all at 5.67 Å. The spins form alternating (100) layers, 3.4 Å apart. The moments within atomic spheres, whose radii are about 0.4 of each atom's shortest bond and so grow with it, are V ±0.65, O1 ±0.09 μB.", "No state is clearly lower than this one, of those found from 14 collinear starts. On the structure relaxed from parallel spins, rougher runs with fewer k-points give the states these energies in meV per V, by the share of V–V pairs that are opposed: all at 4.78 Å, none at 5.03 Å and none at 6.71 Å, −17.9; this order (none at 4.78 Å, all at 5.03 Å and none at 6.71 Å), −17.7; none at 4.78 Å, half at 5.03 Å and half at 6.71 Å, −8.8; all at 4.78 Å, half at 5.03 Å and half at 6.71 Å, −8.7; parallel, 0. With each relaxed and with the full k-points, this state lies 18.0 meV per V below parallel spins. The list leaves out further states, from −8.3 up.", "Occupations of the d shells' natural orbitals, out of 1 for each spin, with U = 4.38 eV on Mo and 2.4 eV on V: V, majority 0.94, 0.36, 0.31 × 2, 0.22 and minority 0.32, 0.25 × 2, 0.21, 0.08; Mo, 0.44, 0.40, 0.39, 0.38, 0.37 in both spins.", "These electrons may settle in several states, and this is the lowest that a search found in this cell.", "Band gap (PBE+U): 2.03 eV, direct, at M."]}, "run_times": {"this_calculation": ["PBE+U single point, 22 runs: from 5 s (14 atoms, 36 k-points, spin-polarised, light settings) to 34 s (28 atoms, 16 k-points, spin-polarised, light settings) on 4 vCPUs, summing to 6.7 min.", "PBE+U single point (28 atoms, 63 k-points, spin-polarised, light settings): 13 s on 16 vCPUs (AMD EPYC).", "PBE+U search for the lowest filling of the orbitals, 3 runs (14 atoms, spin-polarised, light settings): from 8 s (16 k-points) to 8 s (3×3×3 k-mesh) on 4 vCPUs, summing to 24 s.", "PBE+U relaxation, 8 runs (14 atoms): from 6 s (36 k-points, spin-polarised, 2 steps) to 60 s (48 k-points, spin-polarised, 9 steps) on 4 vCPUs, summing to 4.8 min.", "PBE+U relaxation, 5 runs: from 7 s (14 atoms, 180 k-points, spin-polarised, 2 steps) to 28 s (28 atoms, 36 k-points, spin-polarised, 10 steps) on 16 vCPUs (AMD EPYC), summing to 69 s.", "PBE+U single point with band energies (14 atoms, 180 k-points, bands at 52 k-points, spin-polarised): 25 s on 16 vCPUs (AMD EPYC).", "PBE+U single point with band energies (14 atoms, 180 k-points, bands at 9 k-points, spin-polarised): 34 s on 4 vCPUs (Intel Xeon).", "Together these used 78 vCPU-minutes."]}}